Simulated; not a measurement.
{"formula": "Ca8RuIn2", "space_group": "C2/m", "property": "a calculation that gave no result", "of": {"calculation": "a Mössbauer calculation", "settings": {"element": "Ru"}}, "method": {"name": "a Mössbauer calculation, for the crystal as relaxed in r²SCAN", "program": "dft"}, "notes": ["The remaining notes are on the crystal's structure and ground state.", "r²SCAN can give a metal moments that are too large, or that the real one lacks, and can choose the wrong order."], "caution": "The crystal's structure or ground state is in some doubt; see the notes after the results.", "structure": {"cell": {"a": 18.412, "b": 5.499, "c": 7.234, "beta": 110.47}, "sites": [["Ca", "4i", 0.0964, 0, 0.4084], ["Ca", "4i", 0.1483, 0, 0.9425], ["Ca", "4i", 0.2958, 0, 0.7226], ["Ca", "4i", 0.4814, 0, 0.2087], ["Ru", "2a", 0, 0, 0], ["In", "4i", 0.3214, 0, 0.3035]], "relaxed_in": "r²SCAN", "starting_structure": "a calculated one from the Alexandria database"}, "ground_state": {"method": "r²SCAN", "program": "dft", "energy_above_hull_meV_per_atom": 67, "magnetic_order": "antiferromagnetic"}, "notes_on_the_results": {"notes": ["The electrons settled in another state when they were calculated again.", "The remaining notes are on the crystal's structure and ground state.", "In its magnetic order, a distortion strains the crystal by up to 0.3%, which is averaged out in the structure that is given.", "The ground state leaves out spin–orbit coupling, which is strong on Ru, and can change or remove the moments, and with them the order and any gap."]}, "run_times": {"this_calculation": ["r²SCAN single point with electric field gradients, 2 runs (22 atoms, 150 k-points, spin-polarised): 4.7 to 7.4 min each on 16 vCPUs (Intel Xeon)."]}}